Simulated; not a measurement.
{"formula": "MnTa2O6", "space_group": "P-31m", "property": "Bader charges", "method": {"name": "r²SCAN+U (U = 1.7 eV on Mn), with Bader's analysis of the density", "program": "our DFT code", "known_error": "In our tests on over 100 crystals, our DFT code's and VASP's mean charges of an element differed by 0.01 e in the median, and by about 0.3 e at most, in perchlorates, where our DFT code's match a calculation with all the electrons."}, "notes": ["A Bader charge is not an oxidation state: in a salt it's usually smaller, and in an alloy it also counts how the atoms share the space.", "Our own script averages the atoms' charges, and gives any maximum of the density on a bond between two like atoms of a non-metal or metalloid to those atoms.", "The values leave out spin–orbit coupling.", "The remaining notes are on the crystal's structure and ground state.", "In our tests on oxides of divalent Mn or Ni, the gap in r²SCAN with a U was mostly too narrow, by up to 1.8 eV.", "r²SCAN+U can choose the wrong magnetic order, or give one to a crystal that really has none."], "structure": {"cell": {"a": 5.224, "c": 4.606}, "sites": [["Mn", "1a", 0, 0, 0], ["Ta", "2d", "1/3", "2/3", 0.5], ["O", "6k", 0.3571, 0, 0.2702]], "relaxed_in": "r²SCAN+U (U = 1.7 eV on Mn)", "starting_structure": "a calculated one from the Alexandria database"}, "values": {"mean_charges_e": {"Mn": 1.64, "Ta": 2.99, "O": -1.27}, "mean_basin_volumes_Å3": {"Mn": 10.6, "Ta": 9.0, "O": 13.4}}, "ground_state": {"method": "r²SCAN+U", "program": "our DFT code", "energy_above_hull_meV_per_atom": 63, "magnetic_order": "antiferromagnetic"}, "notes_on_the_results": {"notes": ["The remaining notes are on the crystal's structure and ground state.", "The crystal lies 63 meV per atom above another structure of this formula, a measured one (COD 8103683) in space group Pbcn."]}, "run_times": {"this_property": ["Our DFT code, r²SCAN+U single point with Bader charges (18 atoms, 196 k-points, spin-polarised): 7 s on 16 vCPUs (AMD EPYC)."]}}